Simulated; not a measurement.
{"material": "amorphous SiO₂/largely crystalline HfO₂ with an oxide layer of 50% Ba and 50% W", "family": "dipole layers between amorphous silica and largely crystalline hafnia", "design": {"dopant": "Ba", "codopant": "W", "share": 50}, "added_cations_1e14_per_cm2": {"Ba": 3.63, "W": 3.63}, "method": "Learned potentials made this structure. NEP89 quenched the two films, and PET-MAD relaxed them, and then, with every mass set to 25 u, melted the middle of the stack at 5000 K, held it at 3200 K for 4.5 ps, cooled it to 1400 K in 9 ps and then to 100 K, and relaxed it. r²SCAN at 500 eV (PAW, Γ point, dipole correction) then relaxed it for up to 12 steps, towards 0.12 eV/Å. Atoms tagged 0 stayed where the potentials put them, and those tagged 2 moved as one body. The undoped stacks' and crystalline oxides' values were calculated beforehand in the DFT code, with the same PAW files. A threshold shift is the vacuum step of a blank, which is the same stack with a layer of HfO₂, less this stack's.", "check_against_measurements": "This method missed its check: for six elements, differences between mean shifts were 0.32 V off, where 0.25 was allowed and predicting no change gives 0.44. That supports a large change's direction, and not its size. The other quantities are unchecked. No measured shift was compared for Ba. No measured shift was compared for W.", "limits": "There is no silicon channel, gate metal or fixed charge, and the layer was put at the interface by hand. The potentials have no explicit long-range electrostatics. PET-MAD's energies favour large dipoles more than r²SCAN's do, so it probably exaggerates differences between layers. The slab's free faces can set its gap. The melt's height is fixed by an assumed volume for each oxide, which the added thickness mostly repeats.", "note": "This is one small glass. Its step scatters from glass to glass by 0.6 to 1.2 V, depending on the layer, so only the mean of many is a prediction. A state's shares are as the DFT code divides it among the atoms, and another division would give other shares.", "zero_of_the_shifts": "The blank only adds HfO₂ to HfO₂, which should shift nothing, yet its vacuum step lies 0.26 ± 0.05 V from that of the stack with no layer, for an unknown cause. So the zero of these shifts is unsure by about that much, and those from the blank were mostly more negative than the measured ones.", "threshold_shift_of_all_cells_V": {"mean": -0.804, "standard_error": 0.086, "cells": 128, "mean_from_the_stack_with_no_layer": -0.54}, "r2SCAN": {"vacuum_step_hafnia_less_silica_eV": -1.083, "slab_gap_eV": 2.599, "highest_filled_state_shares": {"O": 0.95, "Si": 0.04, "Hf": 0.0, "W": 0.0, "Ba": 0.01}, "lowest_empty_state_shares": {"O": 0.39, "Si": 0.0, "Hf": 0.05, "W": 0.56, "Ba": 0.0}, "threshold_shift_V": 0.167, "largest_force_left_eV_per_angstrom": 0.694, "dopants": {"Ba": {"effective_coordination_number": 5.62, "oxygen_bond_angstrom": 2.739, "share_of_its_oxygens_on_Si": 0.68, "share_of_its_oxygens_on_Hf": 0.21}, "W": {"effective_coordination_number": 4.05, "oxygen_bond_angstrom": 1.798, "share_of_its_oxygens_on_Si": 0.06, "share_of_its_oxygens_on_Hf": 0.65}}, "Si_O_Si_bridges": 43, "oxygens_on_one_Si": 11, "O_O_bonds": 0}, "structure_from_the_learned_potentials": {"cell_angstrom": [10.5, 10.5, 31.0], "elements": "O O O O O O O O O O Si O O Si O Si O Si Si Si O O Si O Si Si O O O O O O O O O Si Si Si Si O O O O Si Si Si Si O O O O O O Si O Si Si Si O Si Si O O O Si O O O O O O O O O Hf O O Hf O O O O Hf Hf O Hf Hf O O O O O O O Hf Hf Hf O O O Hf O O O O Hf O O O O O Hf Hf O O O O Hf O O O Hf Hf O O Hf Hf O O O Hf O Hf O O Hf Hf O Hf O Hf O O O O O W W O O O Ba O Ba O O O Ba O O Ba O W W O O O O", "tags": "111111010110011001101100110001111110100000001100101011010100010101000000212212122222111121121111122112211112221212222211212122112222211111212211111111111111111111111111", "positions_angstrom": [[10.422, 8.304, 12.386], [6.914, 6.519, 13.071], [9.623, 0.397, 13.171], [1.178, 0.469, 10.515], [9.86, 5.703, 11.609], [9.134, 9.974, 10.927], [4.453, 9.65, 7.168], [9.764, 9.036, 14.869], [8.537, 1.467, 6.719], [8.05, 7.172, 10.615], [3.3, 6.132, 12.358], [7.376, 3.233, 5.406], [0.946, 4.693, 7.408], [3.385, 3.0, 12.931], [5.66, 0.312, 11.06], [6.876, 3.673, 9.329], [5.668, 2.308, 6.931], [5.918, 1.172, 12.5], [1.102, 2.152, 10.748], [7.638, 4.477, 6.447], [7.649, 4.595, 10.414], [6.985, 2.107, 9.74], [7.037, 1.801, 6.191], [3.736, 7.984, 9.226], [9.105, 1.919, 12.736], [10.301, 10.258, 9.907], [4.227, 7.091, 6.82], [0.634, 2.072, 6.999], [2.06, 8.692, 7.301], [2.754, 8.019, 21.431], [3.754, 7.295, 13.374], [4.135, 6.007, 10.938], [7.467, 1.668, 12.463], [10.113, 2.35, 11.411], [0.282, 6.232, 14.053], [10.15, 5.696, 7.431], [0.304, 4.114, 17.929], [1.544, 3.213, 7.737], [5.978, 0.838, 9.578], [6.539, 0.26, 5.814], [0.088, 8.867, 9.133], [5.784, 6.479, 8.796], [7.687, 3.846, 7.945], [4.573, 2.698, 8.057], [7.114, 7.552, 11.887], [4.882, 7.074, 10.008], [0.469, 8.68, 7.551], [9.09, 5.178, 6.306], [5.715, 8.009, 11.068], [5.279, 3.87, 8.971], [4.871, 2.46, 12.465], [10.352, 9.984, 6.776], [1.802, 6.587, 11.851], [9.268, 9.471, 12.472], [9.738, 0.863, 8.906], [0.322, 6.689, 12.533], [5.798, 6.813, 7.189], [8.807, 5.766, 10.377], [4.536, 1.378, 9.013], [9.944, 0.983, 7.305], [3.575, 8.362, 7.638], [5.342, 0.1, 13.535], [6.461, 5.6, 6.36], [2.97, 2.471, 14.382], [6.073, 9.755, 7.03], [2.32, 2.425, 11.791], [9.519, 5.755, 8.925], [6.605, 8.215, 6.878], [3.15, 3.108, 7.396], [6.627, 10.364, 8.446], [1.504, 2.949, 9.325], [10.481, 7.232, 7.034], [4.589, 1.275, 23.777], [1.44, 3.86, 16.779], [1.087, 7.996, 25.166], [1.084, 9.25, 23.583], [6.291, 4.581, 17.895], [6.335, 5.411, 24.066], [6.171, 10.479, 21.859], [1.089, 6.524, 23.779], [6.335, 4.037, 25.536], [8.083, 9.252, 23.584], [9.836, 5.413, 24.066], [4.588, 2.744, 25.168], [1.533, 7.054, 19.062], [2.675, 1.233, 20.178], [2.435, 2.149, 16.308], [9.973, 4.849, 21.93], [8.086, 6.527, 23.776], [7.677, 8.49, 16.609], [6.619, 2.569, 21.512], [1.089, 3.998, 23.586], [6.406, 5.096, 21.974], [4.177, 3.161, 16.799], [10.169, 6.473, 19.505], [0.963, 9.124, 21.472], [4.589, 9.085, 21.446], [2.838, 1.597, 25.594], [2.836, 4.038, 25.545], [1.057, 0.868, 15.392], [8.167, 4.085, 21.412], [9.832, 1.598, 25.594], [2.838, 6.848, 25.594], [4.674, 7.677, 19.782], [0.809, 4.539, 19.512], [6.338, 6.602, 20.444], [0.889, 2.101, 20.67], [6.336, 9.288, 25.542], [8.087, 1.28, 23.768], [4.586, 6.526, 23.775], [2.893, 0.008, 21.891], [9.834, 0.162, 24.067], [4.89, 3.551, 21.51], [6.335, 6.846, 25.593], [9.836, 6.848, 25.592], [4.592, 9.251, 23.581], [4.583, 3.999, 23.585], [2.836, 0.162, 24.066], [9.606, 8.094, 18.413], [8.926, 2.407, 20.586], [1.085, 1.275, 23.783], [1.241, 3.867, 21.495], [4.588, 7.996, 25.166], [7.177, 8.151, 19.331], [2.837, 9.289, 25.535], [8.086, 2.746, 25.162], [7.948, 0.774, 21.376], [9.591, 0.009, 17.402], [8.086, 4.004, 23.58], [6.341, 1.595, 25.591], [8.085, 7.996, 25.167], [9.835, 4.04, 25.538], [6.339, 0.159, 24.066], [2.676, 5.294, 21.746], [3.055, 2.713, 21.612], [10.223, 1.267, 19.206], [3.073, 6.497, 20.079], [4.072, 10.211, 19.553], [1.086, 2.748, 25.17], [3.318, 4.628, 12.971], [2.837, 5.41, 24.071], [9.831, 9.289, 25.539], [8.188, 5.618, 20.072], [10.048, 5.492, 17.543], [4.429, 2.657, 19.504], [6.044, 7.763, 21.913], [4.672, 4.076, 18.252], [0.193, 9.935, 16.024], [3.805, 0.511, 16.707], [9.768, 0.031, 21.966], [9.867, 2.816, 18.026], [2.029, 6.431, 16.034], [4.83, 5.086, 20.146], [8.621, 5.084, 14.833], [7.76, 8.874, 12.679], [1.854, 1.603, 18.272], [6.329, 10.314, 17.789], [5.909, 8.433, 14.692], [4.436, 8.338, 17.014], [8.416, 0.094, 19.532], [3.284, 9.641, 11.995], [1.082, 10.25, 19.842], [8.149, 9.092, 18.184], [4.614, 9.896, 17.8], [9.246, 2.999, 13.864], [10.288, 7.628, 21.112], [1.437, 8.865, 16.604], [3.512, 5.466, 18.107]]}, "structure_after_r2SCAN": {"cell_angstrom": [10.5, 10.5, 31.0], "elements": "O O O O O O O O O O Si O O Si O Si O Si Si Si O O Si O Si Si O O O O O O O O O Si Si Si Si O O O O Si Si Si Si O O O O O O Si O Si Si Si O Si Si O O O Si O O O O O O O O O Hf O O Hf O O O O Hf Hf O Hf Hf O O O O O O O Hf Hf Hf O O O Hf O O O O Hf O O O O O Hf Hf O O O O Hf O O O Hf Hf O O Hf Hf O O O Hf O Hf O O Hf Hf O Hf O Hf O O O O O W W O O O Ba O Ba O O O Ba O O Ba O W W O O O O", "tags": "111111010110011001101100110001111110100000001100101011010100010101000000212212122222111121121111122112211112221212222211212122112222211111212211111111111111111111111111", "positions_angstrom": [[10.482, 8.221, 12.262], [6.899, 6.483, 12.954], [9.657, 0.365, 13.207], [1.211, 0.455, 10.475], [9.798, 5.664, 11.598], [9.206, 9.971, 11.004], [4.453, 9.65, 7.168], [9.615, 8.745, 14.388], [8.537, 1.467, 6.719], [8.041, 7.188, 10.533], [3.278, 6.043, 12.283], [7.376, 3.233, 5.406], [0.946, 4.693, 7.408], [3.427, 2.93, 12.868], [5.688, 0.295, 11.054], [6.876, 3.673, 9.329], [5.668, 2.308, 6.931], [5.965, 1.152, 12.488], [1.124, 2.126, 10.724], [7.638, 4.477, 6.447], [7.627, 4.602, 10.41], [6.985, 2.107, 9.736], [7.037, 1.801, 6.191], [3.736, 7.984, 9.226], [9.153, 1.878, 12.748], [10.304, 10.254, 9.918], [4.227, 7.091, 6.82], [0.634, 2.072, 6.999], [2.06, 8.692, 7.301], [2.623, 7.275, 21.18], [3.691, 7.237, 13.272], [4.151, 5.937, 10.892], [7.513, 1.638, 12.47], [10.158, 2.313, 11.42], [0.337, 6.124, 13.969], [10.15, 5.696, 7.431], [0.246, 3.417, 17.699], [1.544, 3.213, 7.737], [5.978, 0.838, 9.578], [6.539, 0.26, 5.814], [0.088, 8.867, 9.133], [5.784, 6.479, 8.796], [7.687, 3.846, 7.945], [4.573, 2.698, 8.057], [7.111, 7.555, 11.806], [4.866, 7.055, 9.998], [0.469, 8.68, 7.551], [9.09, 5.178, 6.306], [5.686, 8.005, 11.046], [5.279, 3.87, 8.971], [4.937, 2.459, 12.429], [10.352, 9.984, 6.776], [1.782, 6.401, 11.728], [9.318, 9.386, 12.56], [9.738, 0.863, 8.906], [0.343, 6.612, 12.456], [5.798, 6.813, 7.189], [8.778, 5.768, 10.352], [4.536, 1.378, 9.013], [9.944, 0.983, 7.305], [3.575, 8.362, 7.638], [5.358, 0.095, 13.519], [6.461, 5.6, 6.36], [2.963, 2.255, 14.243], [6.073, 9.755, 7.03], [2.388, 2.4, 11.702], [9.519, 5.755, 8.925], [6.605, 8.215, 6.878], [3.15, 3.108, 7.396], [6.627, 10.364, 8.446], [1.504, 2.949, 9.325], [10.481, 7.232, 7.034], [4.458, 0.48, 23.527], [1.46, 3.237, 16.625], [0.956, 7.202, 24.917], [0.953, 8.456, 23.334], [6.248, 4.072, 17.938], [6.205, 4.617, 23.817], [6.027, 9.69, 21.602], [0.958, 5.73, 23.529], [6.204, 3.242, 25.287], [7.952, 8.458, 23.334], [9.705, 4.619, 23.817], [4.458, 1.95, 24.919], [1.431, 6.333, 18.747], [2.555, 0.501, 19.928], [2.512, 1.598, 16.128], [9.838, 4.052, 21.71], [7.955, 5.733, 23.527], [7.765, 7.782, 16.235], [6.525, 1.774, 21.339], [0.959, 3.204, 23.337], [6.303, 4.311, 21.711], [4.351, 2.46, 16.598], [10.056, 5.762, 19.244], [0.855, 8.415, 21.215], [4.468, 8.293, 21.186], [2.707, 0.802, 25.344], [2.705, 3.243, 25.295], [1.15, 0.328, 15.232], [8.054, 3.323, 21.166], [9.701, 0.804, 25.344], [2.707, 6.054, 25.345], [4.523, 6.906, 19.521], [0.702, 3.858, 19.294], [6.202, 5.795, 20.138], [0.763, 1.389, 20.372], [6.205, 8.494, 25.292], [7.956, 0.485, 23.518], [4.456, 5.732, 23.525], [2.743, -0.757, 21.643], [9.703, -0.632, 23.818], [4.792, 2.754, 21.294], [6.204, 6.051, 25.344], [9.705, 6.053, 25.343], [4.462, 8.457, 23.332], [4.453, 3.205, 23.336], [2.705, -0.632, 23.817], [9.514, 7.421, 18.213], [8.763, 1.617, 20.307], [0.955, 0.48, 23.534], [1.121, 3.126, 21.257], [4.457, 7.202, 24.917], [7.001, 7.275, 18.866], [2.706, 8.495, 25.286], [7.956, 1.952, 24.913], [7.792, -0.001, 21.149], [9.489, -0.639, 17.135], [7.956, 3.21, 23.331], [6.21, 0.801, 25.342], [7.955, 7.202, 24.918], [9.704, 3.245, 25.288], [6.208, -0.635, 23.816], [2.5, 4.571, 21.542], [2.933, 1.981, 21.339], [10.03, 0.515, 19.007], [2.91, 5.746, 19.848], [3.97, 9.476, 19.3], [0.956, 1.953, 24.921], [3.336, 4.564, 12.993], [2.706, 4.615, 23.822], [9.7, 8.495, 25.289], [8.115, 4.894, 19.868], [9.919, 4.757, 17.309], [4.483, 1.927, 19.308], [5.958, 6.993, 21.588], [4.656, 3.385, 18.105], [0.068, 9.462, 15.691], [3.769, -0.233, 16.349], [9.646, -0.724, 21.699], [9.901, 2.054, 17.794], [2.092, 5.85, 15.878], [4.625, 4.343, 20.008], [8.575, 5.09, 14.696], [7.756, 8.845, 12.613], [2.038, 0.946, 18.026], [6.205, 9.486, 17.445], [5.819, 8.328, 14.528], [4.209, 7.604, 16.786], [8.235, -0.711, 19.286], [3.267, 9.673, 12.003], [0.956, 9.55, 19.553], [8.027, 8.336, 17.896], [4.46, 9.166, 17.536], [9.312, 2.958, 13.871], [10.231, 6.878, 20.865], [1.159, 8.252, 16.272], [3.415, 4.686, 17.924]]}, "run_times": ["melt and quench of 2 cells with the learned potential PET-MAD, 64 runs (168 atoms): 2,217 to 6,016 s each on 4 vCPUs (AMD EPYC, Intel Xeon).", "r²SCAN relaxation, 128 runs (168 atoms): 144 to 1,282 s each on 16 vCPUs (AMD EPYC, Intel Xeon).", "HSE06 single point, 4 runs (168 atoms): 447 to 1,241 s each on 16 vCPUs (AMD EPYC, Intel Xeon)."]}